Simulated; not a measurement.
{"property": "formation energy and charge levels of a defect in a 2D semiconductor or insulator", "host": "monolayer WS₂ (2H)", "formula": "WS2", "defect": "Co on a site of W beside an adatom of H", "symbol": "Co_W–H_ad", "series": ["Atoms on a site of W, beside an adatom of H, in monolayer WS₂, with what is put in changing", "Monolayers with Co on the site of a cation beside H as an adatom, with the host changing"], "method": "Plane-wave PAW DFT in our DFT code, on a free-standing monolayer that repeats only in its plane, with no symmetry and no vibrations. r²SCAN+rVV10 made 135 rough relaxations in a cell of 48 sites at one k-point, from different sites, remade bonds, random moves and net spins, and from the lowest neutral shapes among 120 relaxations in the learned potential PET-MAD and in another. r²SCAN+rVV10 relaxed the lowest few at each charge in the main cell of 108 sites at Γ, and HSE06, which has no dispersion here, relaxed the lowest few of those, and each charge's shape at the next. r²SCAN+rVV10 also tried HSE06's lowest. rev-vdW-DF2 relaxed only r²SCAN+rVV10's lowest, or failing that HSE06's. Each of these three functionals has its own lattice, which is held. Forces were brought under 0.025 eV/Å. The charges from −2 to +2 were tried. The screened hybrid is a single point on HSE06's structure. It is r²SCAN with a share of exact exchange that follows the sheet's calculated screening, from 7% at short range to 100% at long range. Spin–orbit coupling is only in the values that name it, which are single points with any moment along the normal. Each listed charge's lowest state in the main cell was tested by our DFT code's search for lower electronic states. A charged cell is corrected to a lone defect by our own form of the dielectric-slab correction (after Komsa and others, Phys. Rev. X 4, 031044), with r²SCAN+rVV10's static polarisabilities and the far atoms' potentials.", "lab_check_and_known_error": "This kind missed its lab check for levels, sites and ionisation energies, and passed it for the type of doping. The levels were measured by tunnelling in Mo and W dichalcogenides on substrates, while these sheets are free, and are themselves uncertain by 0.1 to 0.35 eV. With spin–orbit shifts added, HSE06's one-electron levels missed 21 measured depths by 0.30 eV on average (14% of the gap, against a mark of 10%), mostly by being shallower, and ordered 87% of clearly different pairs rightly. Its charge transition levels missed 12 by 0.29 eV (15%), the screened hybrid's by 0.27 (14%), and both ordered only 55% rightly. HSE06 had the measured type of doping in 24 of 26 cases, and the site, shape or spin in 10 of 14, some of them measured on thicker crystals, and two hosts' ionisation energies missed by 3% on average. Before doubtful measurements were set aside those were 25 of 29, 10 of 15 and, for three hosts, 6%. No formation energy was checked against a measurement. In r²SCAN+rVV10, and mostly in Mo and W dichalcogenides, a cell about twice as large moved formation energies and levels by 0.02 eV on average (under 1% of the mean energy or gap), though a shallow carrier's can move by 0.2. In that functional VASP repeated 49 formation energies to 0.02 eV on average (0.7% of their mean size), and 99 levels to under 0.01 eV (0.3% of the gap). In 59 cases from across this kind, a search with three times the starts found an HSE06 state that was over 0.1 eV lower (4% of a typical gap) at 10 of 195 charges, by up to 0.85 eV, though at none in a Mo or W dichalcogenide.", "definitions": "A defect counts as named while its guests stay near their sites and no other atom leaves its own by most of a bond. Other defects of the same atoms, such as swaps, weren't searched in full. Charge transition levels are thermodynamic, between the lowest shapes and spins found at each charge, and include the weakly screened energy of charging a sheet in vacuum. Of the band gaps, only the screened hybrid's and G₀W₀'s have that energy too, so a level just beyond another method's edge (a negative depth) can be inside a free sheet's gap. The screened hybrid's depths can be a few tenths of an eV too large, as its gap is mostly wider than G₀W₀'s and lacks spin–orbit coupling. A substrate or a dielectric would narrow the gap, and make donors and acceptors shallower. A carrier spreads over the cell if its mean weight on the outer half of the atoms is over 60% of that on all. A charge that is only such a carrier isn't counted, and a method that doesn't hold a charge has no value for its levels. A defect that is positive at mid-gap acts as a donor, and one that is negative as an acceptor, while a neutral one may still be a deep trap. There two charges are given where a level lies within 0.1 eV, and a neutral defect's spread carrier counts as given up. The screening length is 2π times the in-plane polarisability. One-electron levels are Kohn–Sham eigenvalues above that method's valence band, aligned by the far atoms with no charge correction. They're among the ten bands on either side of the last filled one, less those that spread over the cell. Without spin or spin–orbit coupling each holds two electrons. HSE06's solid reservoirs have r²SCAN+rVV10's cells, which are scaled to its own minimum unless they hold layers, chains or molecules. In a limit that is rich in one of the host's elements, the monolayer sets the other's, and no further compound is considered. A method in which the monolayer is unstable against its elements has no such limits. Heights count from the bent sheet, and nearest atoms are in Å from the defect's middle, with z along the normal. Moments are Hirshfeld's. A small v is a vacancy.", "notes": ["The functionals differ over magnetic metals, and HSE06 suits them least, so formation energies from metallic Co are less sure, though the levels don't rest on that. In HSE06, r²SCAN+rVV10 and rev-vdW-DF2 that metal has 2.0, 1.7 and 1.6 μB, and a cohesion of 3.2, 4.9 and 5.2 eV an atom.", "Co_W–H_ad(0) is counted, in r²SCAN+rVV10 and the runs that start from it, with a net spin of 2 μB.", "Co_W–H_ad(0) has another spin within 0.05 eV in HSE06, so its spin is undecided.", "Co_W–H_ad(0) has opposed moments in HSE06, which favours them, so it may be a broken-symmetry stand-in for the true spin state. Its largest moment is 0.4 μB there, and 0.5 in r²SCAN+rVV10.", "In HSE06 the level to the charge +2 lies well inside the valence band, and isn't listed.", "In the screened hybrid the charge -2 is stable over less than 0.15 eV, which is within the method's error."], "host_values": {"lattice_constants_Å": {"HSE06": [3.159], "r²SCAN+rVV10": [3.17], "rev-vdW-DF2": [3.173]}, "bonds_in_HSE06_Å": {"W–S": [2.4]}, "band_gap_eV": {"HSE06": 2.36, "screened hybrid": 2.93, "r²SCAN+rVV10": 1.97, "rev-vdW-DF2": 1.86, "r²SCAN+rVV10 with spin–orbit coupling": 1.71, "G₀W₀ from r²SCAN, on HSE06's structure": 2.7}, "valence_band_from_the_vacuum_eV": {"HSE06": -6.11, "screened hybrid": -6.43, "r²SCAN+rVV10": -5.95, "rev-vdW-DF2": -5.93, "r²SCAN+rVV10 with spin–orbit coupling": -5.72}, "static_screening_length_in_r²SCAN+rVV10_Å": 37.7, "formation_energy_eV_per_formula_unit": {"HSE06": -2.74, "r²SCAN+rVV10": -2.55, "rev-vdW-DF2": -2.49}}, "formation_energy_when_neutral_eV": {"caution": "Some of these results are doubtful; see the notes after them.", "from hcp Co, H₂ gas and bcc W": {"HSE06": 3.96, "r²SCAN+rVV10": 3.57, "rev-vdW-DF2": 3.48}, "on the two limits": "They are lower bounds, since a guest's own compounds with the host's elements may form first, which can raise them by several eV.", "W-rich, with Co from hcp Co and H from H₂ gas": {"HSE06": 3.96, "r²SCAN+rVV10": 3.57, "rev-vdW-DF2": 3.48}, "S-rich, with Co from hcp Co and H from H₂ gas": {"HSE06": 1.22, "r²SCAN+rVV10": 1.02, "rev-vdW-DF2": 0.99}, "notes_on_the_results": {"caution": ["At the charge 0, r²SCAN+rVV10 has another shape or spin than HSE06, and rev-vdW-DF2 starts from that."]}}, "energy_to_part_it_into_its_two_neutral_defects_eV": {"HSE06": 2.05, "r²SCAN+rVV10": 2.2, "rev-vdW-DF2": 2.34}, "charge_with_the_Fermi_level_at_mid_gap": {"HSE06": "0", "screened hybrid": "0", "r²SCAN+rVV10": "0", "rev-vdW-DF2": "0"}, "charges_stable_within_the_gap": {"HSE06": [1, 0, -1], "screened hybrid": [1, 0, -1, -2]}, "charge_transition_levels": [{"transition": "(+1/0)", "caution": "Some of these results are doubtful; see the notes after them.", "from_the_vacuum_eV": {"HSE06": -5.68, "screened hybrid": -5.65, "r²SCAN+rVV10": -5.62, "rev-vdW-DF2": -5.59, "r²SCAN+rVV10 with spin–orbit coupling": -5.61}, "above_the_valence_band_eV": {"HSE06": 0.43, "screened hybrid": 0.78, "r²SCAN+rVV10": 0.33, "rev-vdW-DF2": 0.34, "r²SCAN+rVV10 with spin–orbit coupling": 0.12}, "below_the_conduction_band_eV": {"HSE06": 1.93, "screened hybrid": 2.14, "r²SCAN+rVV10": 1.64, "rev-vdW-DF2": 1.53, "r²SCAN+rVV10 with spin–orbit coupling": 1.59}, "notes_on_the_results": {"caution": ["At the charge 0, r²SCAN+rVV10 has another shape or spin than HSE06, and rev-vdW-DF2 starts from that."]}}, {"transition": "(0/-1)", "caution": "Some of these results are doubtful; see the notes after them.", "from_the_vacuum_eV": {"HSE06": -4.59, "screened hybrid": -4.58, "r²SCAN+rVV10": -4.56, "rev-vdW-DF2": -4.64, "r²SCAN+rVV10 with spin–orbit coupling": -4.56}, "above_the_valence_band_eV": {"HSE06": 1.53, "screened hybrid": 1.85, "r²SCAN+rVV10": 1.39, "rev-vdW-DF2": 1.29, "r²SCAN+rVV10 with spin–orbit coupling": 1.16}, "below_the_conduction_band_eV": {"HSE06": 0.83, "screened hybrid": 1.08, "r²SCAN+rVV10": 0.58, "rev-vdW-DF2": 0.57, "r²SCAN+rVV10 with spin–orbit coupling": 0.55}, "notes_on_the_results": {"caution": ["At the charge 0, r²SCAN+rVV10 has another shape or spin than HSE06, and rev-vdW-DF2 starts from that."]}}, {"transition": "(-1/-2)", "from_the_vacuum_eV": {"HSE06": -3.6, "screened hybrid": -3.57, "r²SCAN+rVV10": -3.57, "rev-vdW-DF2": -3.61, "r²SCAN+rVV10 with spin–orbit coupling": -3.57}, "above_the_valence_band_eV": {"HSE06": 2.51, "screened hybrid": 2.86, "r²SCAN+rVV10": 2.38, "rev-vdW-DF2": 2.32, "r²SCAN+rVV10 with spin–orbit coupling": 2.16}, "below_the_conduction_band_eV": {"HSE06": -0.15, "screened hybrid": 0.07, "r²SCAN+rVV10": -0.41, "rev-vdW-DF2": -0.45, "r²SCAN+rVV10 with spin–orbit coupling": -0.44}}], "agreement_of_the_methods": "HSE06, r²SCAN+rVV10 and rev-vdW-DF2 agree on the sign of the formation energy from the elements, and span 0.48 eV, or 12% of the largest. HSE06, screened hybrid, r²SCAN+rVV10 and rev-vdW-DF2 agree on its charge at mid-gap. From the vacuum, the 4 functionals' (+1/0) levels span 0.09 eV, or 4% of HSE06's gap. From the vacuum, the 4 functionals' (0/-1) levels span 0.08 eV, or 3% of HSE06's gap. From the vacuum, the 4 functionals' (-1/-2) levels span 0.04 eV, or 2% of HSE06's gap.", "states": [{"charge": 1, "method": "HSE06", "net_spin_μB": 1, "structure": "One Co lies 0.21 Å along the normal and 0.43 Å sideways from a site of W, with 5 S at 2.18, 2.22 (×2) and 2.29 (×2) Å and 4 W at 2.80, 2.88, 3.06 and 3.35 Å. From it, that site's other neighbours are 1 S at 3.14 Å. One H lies 1.15 Å beyond the sheet's outer plane of atoms, leaning from its nearest atom, with 1 S at 1.35 Å. The Co and the H are 4.49 Å apart.", "largest_moments_μB": ["W 0.38", "Co 0.30", "W 0.26", "W -0.05"], "Bader_charges_e": ["Co +0.55", "H +0.03"], "one_electron_levels_in_the_gap_eV": {"HSE06": ["0.20: up, filled, 60% on W, 36% on S", "1.17: up, empty, 53% on W, 36% on S, 11% on Co", "1.70: up, empty, 43% on W, 35% on S, 21% on Co", "1.15: down, empty, 54% on W, 36% on S, 11% on Co", "1.30: down, empty, 56% on W, 34% on S, 10% on Co", "2.07: down, empty, 39% on W, 33% on S, 28% on Co"], "r²SCAN+rVV10 with spin–orbit coupling": ["0.10: filled", "0.59 (×2): empty", "0.72: empty", "1.07: empty", "1.17: empty", "1.43: empty", "1.57: empty"]}, "charge_correction_eV": 0.8, "nearest_atoms": ["Co 1.41 0.90 -0.19", "H -1.41 -0.90 2.80", "S -0.57 -0.44 1.85", "S -0.30 -0.28 -1.16", "S 1.14 2.51 -1.64", "S 2.56 -0.27 1.41", "S 2.66 -0.32 -1.57", "S 1.16 2.39 1.43", "S -3.70 -0.35 1.65", "S -2.10 -3.16 1.67", "W 2.71 3.38 -0.07", "W 4.27 0.58 -0.05", "W -0.42 3.34 -0.02", "W -2.08 0.54 0.15", "W -0.50 -2.25 0.17", "W 2.69 -2.19 0.01", "S 4.30 2.41 -1.61", "S -2.00 2.42 1.60", "S 1.16 -3.12 1.63", "S 4.26 2.41 1.50"], "next_states_found": [{"higher_by_eV": {"HSE06": 0.18}, "net_spin_μB": 1, "structure": "One Co lies 0.21 Å along the normal and 0.45 Å sideways from a site of W, with 5 S at 2.18, 2.23 (×2) and 2.29 (×2) Å and 4 W at 2.79, 2.87, 3.06 and 3.35 Å. From it, that site's other neighbours are 1 S at 3.44 Å. One H lies 1.81 Å along the normal and 0.88 Å sideways from a site of W, with 1 S at 1.35 Å. The Co and the H are 2.46 Å apart."}, {"higher_by_eV": {"HSE06": 0.34}, "net_spin_μB": 3, "structure": "One Co lies 0.13 Å along the normal and 0.28 Å sideways from a site of W, with 5 S at 2.31, 2.33 (×2), 2.39 and 2.46 Å and 5 W at 2.94, 3.05 (×2), 3.35 and 3.38 Å. From it, that site's other neighbours are 1 S at 2.86 Å. One H lies 1.16 Å beyond the sheet's outer plane of atoms, leaning from its nearest atom, with 1 S at 1.35 Å. The Co and the H are 4.19 Å apart."}]}, {"charge": 0, "method": "HSE06", "net_spin_μB": 0, "structure": "One Co lies 0.22 Å along the normal and 0.50 Å sideways from a site of W, with 5 S at 2.20 (×2), 2.25 (×2) and 2.30 Å and 4 W at 2.78 (×2) and 3.25 (×2) Å. From it, that site's other neighbours are 1 S at 3.16 Å. One H lies 1.13 Å beyond the sheet's outer plane of atoms, leaning from its nearest atom, with 1 S at 1.35 Å. The Co and the H are 4.50 Å apart.", "largest_moments_μB": ["W 0.37", "W -0.37", "W 0.22", "W -0.22", "S 0.06", "S -0.06"], "Bader_charges_e": ["Co +0.58", "H +0.00"], "one_electron_levels_in_the_gap_eV": {"HSE06": ["0.46: up, filled, 55% on W, 37% on S, 7% on Co", "1.47: up, empty, 57% on W, 35% on S, 8% on Co", "2.14: up, empty, 46% on W, 33% on S, 21% on Co", "0.46: down, filled, 55% on W, 37% on S, 7% on Co", "1.48: down, empty, 57% on W, 35% on S, 8% on Co", "2.13: down, empty, 45% on W, 33% on S, 21% on Co"], "r²SCAN+rVV10 with spin–orbit coupling": ["0.25: filled", "0.45: filled", "0.87: empty", "0.99: empty", "1.24: empty", "1.48: empty", "1.67: empty"]}, "nearest_atoms": ["Co 1.46 0.84 -0.20", "H -1.46 -0.84 2.78", "S -0.64 -0.37 1.82", "S -0.36 -0.21 -1.14", "S 2.66 -0.35 -1.61", "S 1.03 2.47 -1.61", "S 1.03 2.35 1.41", "S 2.55 -0.28 1.41", "S -2.18 -3.12 1.66", "S -3.79 -0.33 1.66", "W 2.61 3.37 -0.07", "W 4.22 0.58 -0.07", "W -0.58 -2.20 0.15", "W -2.19 0.59 0.15", "W -0.57 3.36 -0.01", "W 2.62 -2.18 -0.01", "S 4.20 2.43 -1.61", "S 4.18 2.41 1.50", "S -2.13 2.47 1.61", "S 1.08 -3.08 1.61"], "next_states_found": [{"higher_by_eV": {"HSE06": 0.01}, "net_spin_μB": 2, "structure": "One Co lies 0.22 Å along the normal and 0.49 Å sideways from a site of W, with 5 S at 2.20 (×2), 2.25 (×2) and 2.31 Å and 4 W at 2.79 (×2) and 3.24 (×2) Å. From it, that site's other neighbours are 1 S at 3.15 Å. One H lies 1.13 Å beyond the sheet's outer plane of atoms, leaning from its nearest atom, with 1 S at 1.35 Å. The Co and the H are 4.50 Å apart."}, {"higher_by_eV": {"HSE06": 0.07}, "net_spin_μB": 0, "structure": "One Co lies 0.20 Å along the normal and 0.50 Å sideways from a site of W, with 5 S at 2.18, 2.21 (×2), 2.27 and 2.29 Å and 4 W at 2.76, 2.87, 3.01 and 3.43 Å. From it, that site's other neighbours are 1 S at 3.13 Å. One H lies 1.12 Å beyond the sheet's outer plane of atoms, leaning from its nearest atom, with 1 S at 1.35 Å. The Co and the H are 4.47 Å apart."}]}, {"charge": -1, "method": "HSE06", "net_spin_μB": 1, "structure": "One Co lies 0.22 Å along the normal and 0.55 Å sideways from a site of W, with 5 S at 2.20 (×2), 2.24 (×2) and 2.30 Å and 4 W at 2.73, 2.78, 3.17 and 3.36 Å. From it, that site's other neighbours are 1 S at 3.15 Å. One H lies 1.11 Å beyond the sheet's outer plane of atoms, leaning from its nearest atom, with 1 S at 1.35 Å. The Co and the H are 4.50 Å apart.", "largest_moments_μB": ["W 0.34", "W 0.20", "Co 0.19", "S 0.06", "S 0.06"], "Bader_charges_e": ["Co +0.58", "H -0.02"], "one_electron_levels_in_the_gap_eV": {"HSE06": ["0.63: up, filled, 56% on W, 37% on S, 7% on Co", "0.88: up, filled, 56% on W, 36% on S, 7% on Co", "2.28: up, empty, 46% on W, 34% on S, 20% on Co", "0.82: down, filled, 58% on W, 36% on S, 6% on Co", "1.70: down, empty, 54% on W, 34% on S, 11% on Co"], "r²SCAN+rVV10 with spin–orbit coupling": ["0.52: filled", "0.68: filled", "0.73: filled", "1.13: empty", "1.54: empty", "1.67: empty"]}, "charge_correction_eV": 0.76, "nearest_atoms": ["Co 1.44 0.89 -0.21", "H -1.44 -0.89 2.75", "S -0.61 -0.43 1.79", "S -0.33 -0.25 -1.14", "S 2.46 -0.31 1.38", "S 1.02 2.49 -1.64", "S 2.59 -0.38 -1.58", "S 1.03 2.36 1.42", "S -2.17 -3.16 1.65", "S -3.78 -0.37 1.65", "W 2.60 3.36 -0.08", "W 4.19 0.52 -0.06", "W -2.18 0.54 0.14", "W -0.55 -2.28 0.14", "W -0.58 3.34 -0.02", "W 2.56 -2.27 0.00", "S 4.18 2.38 -1.61", "S 4.15 2.37 1.49", "S 1.06 -3.17 1.63", "S -2.12 2.42 1.60"], "next_states_found": [{"higher_by_eV": {"HSE06": 0.17}, "net_spin_μB": 1, "structure": "One Co lies 0.22 Å along the normal and 0.55 Å sideways from a site of W, with 5 S at 2.19 (×2), 2.24, 2.26 and 2.29 Å and 4 W at 2.73, 2.77, 3.18 and 3.36 Å. From it, that site's other neighbours are 1 S at 3.43 Å. One H lies 1.71 Å along the normal and 0.79 Å sideways from a site of W, with 1 S at 1.35 Å. The Co and the H are 2.38 Å apart."}, {"higher_by_eV": {"HSE06": 0.26}, "net_spin_μB": 3, "structure": "One Co lies 0.16 Å along the normal and 0.42 Å sideways from a site of W, with 5 S at 2.23 (×3), 2.24 and 2.44 Å and 4 W at 2.87 (×2), 3.20 and 3.22 Å. From it, that site's other neighbours are 1 S at 3.04 Å. One H lies 1.08 Å beyond the sheet's outer plane of atoms, leaning from its nearest atom, with 1 S at 1.35 Å. The Co and the H are 4.39 Å apart."}]}, {"charge": -2, "method": "HSE06", "net_spin_μB": 0, "structure": "One Co lies 0.22 Å along the normal and 0.60 Å sideways from a site of W, with 5 S at 2.19 (×2), 2.22 (×2) and 2.29 Å and 4 W at 2.71 (×2) and 3.31 (×2) Å. From it, that site's other neighbours are 1 S at 3.17 Å. One H lies 1.10 Å beyond the sheet's outer plane of atoms, leaning from its nearest atom, with 1 S at 1.35 Å. The Co and the H are 4.51 Å apart.", "Bader_charges_e": ["Co +0.59", "H -0.04"], "one_electron_levels_in_the_gap_eV": {"HSE06": ["0.91: filled, 57% on W, 36% on S, 7% on Co", "1.13: filled, 56% on W, 36% on S, 8% on Co"], "r²SCAN+rVV10 with spin–orbit coupling": ["0.10 (×2): filled", "0.76 (×2): filled", "0.97 (×2): filled"]}, "charge_correction_eV": 3.11, "nearest_atoms": ["Co 1.47 0.85 -0.22", "H -1.47 -0.85 2.74", "S -0.66 -0.38 1.77", "S -0.35 -0.20 -1.11", "S 0.93 2.45 -1.62", "S 2.59 -0.42 -1.62", "S 0.94 2.29 1.38", "S 2.46 -0.33 1.38", "S -2.22 -3.14 1.65", "S -3.83 -0.36 1.65", "W 4.16 0.51 -0.08", "W 2.52 3.35 -0.08", "W -2.25 0.60 0.14", "W -0.61 -2.25 0.14", "W -0.71 3.34 -0.01", "W 2.54 -2.28 -0.01", "S 4.12 2.38 -1.61", "S 4.09 2.36 1.48", "S 1.01 -3.15 1.61", "S -2.22 2.45 1.61"], "next_states_found": [{"higher_by_eV": {"HSE06": 0.15}, "net_spin_μB": 4, "structure": "One Co lies 0.18 Å along the normal and 0.22 Å sideways from a site of W, with 5 S at 2.32, 2.34 (×2) and 2.38 (×2) Å and 6 W at 3.01 (×2), 3.21 (×2) and 3.41 (×2) Å. From it, that site's other neighbours are 1 S at 2.86 Å. One H lies 1.04 Å beyond the sheet's outer plane of atoms, leaning from its nearest atom, with 1 S at 1.36 Å. The Co and the H are 4.20 Å apart."}, {"higher_by_eV": {"HSE06": 0.15}, "net_spin_μB": 0, "structure": "One Co lies 0.23 Å along the normal and 0.60 Å sideways from a site of W, with 5 S at 2.18 (×2), 2.24 (×2) and 2.28 Å and 4 W at 2.71 (×2) and 3.31 (×2) Å. From it, that site's other neighbours are 1 S at 3.43 Å. One H lies 1.66 Å along the normal and 0.75 Å sideways from a site of W, with 1 S at 1.36 Å. The Co and the H are 2.36 Å apart."}]}], "lowest_neutral_shapes_of_the_search": [{"method": "r²SCAN+rVV10, roughly, in the small cell", "above_the_lowest_eV": 0.0, "net_spin_μB": 2, "structure": "One Co lies 0.22 Å along the normal and 0.46 Å sideways from a site of W, with 5 S at 2.20 (×2), 2.25 (×2) and 2.30 Å and 4 W at 2.81 (×2) and 3.25 (×2) Å. From it, that site's other neighbours are 1 S at 3.13 Å. One H lies 1.12 Å beyond the sheet's outer plane of atoms, leaning from its nearest atom, with 1 S at 1.35 Å. The Co and the H are 4.48 Å apart."}, {"method": "r²SCAN+rVV10, roughly, in the small cell", "above_the_lowest_eV": 0.17, "net_spin_μB": 2, "structure": "One Co lies 0.22 Å along the normal and 0.49 Å sideways from a site of W, with 5 S at 2.20 (×2), 2.25, 2.27 and 2.30 Å and 4 W at 2.79 (×2), 3.24 and 3.26 Å. From it, that site's other neighbours are 1 S at 3.43 Å. One H lies 1.73 Å along the normal and 0.84 Å sideways from a site of W, with 1 S at 1.35 Å. The Co and the H are 2.40 Å apart."}, {"method": "r²SCAN+rVV10, roughly, in the small cell", "above_the_lowest_eV": 0.71, "net_spin_μB": 2, "structure": "One Co lies 0.28 Å along the normal and 0.57 Å sideways from a site of W, with 5 S at 2.20 (×2) and 2.24 (×3) Å and 4 W at 2.74 (×2) and 3.28 (×2) Å. From it, that site's other neighbours are 1 S at 3.28 Å. One H lies 0.89 Å beyond the sheet's outer plane of atoms, in line with a site of S along the normal, with 1 S at 1.36 Å. The Co and the H are 3.09 Å apart."}, {"method": "r²SCAN+rVV10, roughly, in the small cell", "above_the_lowest_eV": 0.79, "net_spin_μB": 4, "structure": "One Co lies 0.23 Å sideways from a site of W, with 6 S at 2.37 (×5) and 2.62 Å and 6 W at 2.99 (×2), 3.22 (×2) and 3.42 (×2) Å. One H lies 1.16 Å beyond the sheet's outer plane of atoms, leaning from its nearest atom, with 1 S at 1.36 Å. The Co and the H are 3.90 Å apart."}], "run_times": ["r²SCAN+rVV10 single point in our DFT code (48 atoms): 13 s on 4 vCPUs (AMD EPYC).", "r²SCAN+rVV10 rough relaxations of the search, up to eight in turn, in our DFT code, 21 runs (49 atoms): 100 to 2,891 s each on 4 vCPUs (AMD EPYC, Intel Xeon).", "relaxations with a learned potential, and not DFT (49 atoms): 6 s on one shared H100.", "relaxations with the learned potential PET-MAD, and not DFT (49 atoms): 181 s on 16 vCPUs (AMD EPYC).", "r²SCAN+rVV10 single point in our DFT code, 7 runs (108 to 109 atoms): 25 to 154 s each on 16 vCPUs (AMD EPYC, Intel Xeon).", "r²SCAN+rVV10 relaxation in our DFT code, 22 runs (109 atoms): 66 to 805 s each on 16 vCPUs (AMD EPYC, Intel Xeon).", "HSE06 single point in our DFT code (108 atoms): 15 s on one H200.", "HSE06 relaxation in our DFT code, 27 runs (109 atoms): 13 to 56 s each on one H100.", "HSE06 search for a lower electronic state in our DFT code, 5 runs (109 atoms): 82 to 106 s each on one H100.", "r²SCAN+rVV10 search for a lower electronic state in our DFT code, 5 runs (109 atoms): 393 to 1,853 s each on 16 vCPUs (AMD EPYC, Intel Xeon).", "screened hybrid single point in our DFT code (108 atoms): 26 s on one H100.", "screened hybrid single point with a search for a lower electronic state in our DFT code, 5 runs (109 atoms): 44 to 129 s each on one H100.", "rev-vdW-DF2 single point in our DFT code (108 atoms): 22 s on 16 vCPUs (AMD EPYC).", "rev-vdW-DF2 relaxation with a search for a lower electronic state in our DFT code, 5 runs (109 atoms): 136 to 425 s each on 16 vCPUs (Intel Xeon).", "r²SCAN+rVV10 spin–orbit single point in our DFT code (108 atoms): 12 s on one H200.", "r²SCAN+rVV10 spin–orbit single point with a search for a lower electronic state in our DFT code, 5 runs (109 atoms): 20 to 110 s each on one H100."]}